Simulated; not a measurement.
{"formula": "Ni6Cu5As", "space_group": "Immm", "property": "electric field gradients and quadrupole couplings", "method": {"name": "r²SCAN", "program": "our DFT code", "known_error": "In our tests on 74 crystals, 83 quadrupole couplings of various elements lay typically 10% from the measured ones, and within 25% four times in five, though small ones can be far off."}, "notes": ["The gradients are for atoms at rest. Vzz is the tensor's principal value of largest size. A coupling is the size of eQVzz/h, for the isotope's tabulated quadrupole moment Q (Stone, IAEA, INDC(NDS)-0833, 2021). A site's number counts its element's sites in the structure's order."], "caution": "Some of these results are doubtful; see the notes after them.", "structure": {"cell": {"a": 3.747, "b": 6.424, "c": 11.066}, "sites": [["Ni", "4g", 0, 0.2714, 0], ["Ni", "8l", 0, 0.238, 0.3369], ["Cu", "2b", 0, 0.5, 0.5], ["Cu", "4i", 0, 0, 0.1589], ["Cu", "4j", 0.5, 0, 0.3152], ["As", "2c", 0.5, 0.5, 0]], "relaxed_in": "r²SCAN", "starting_structure": "a calculated one from the Alexandria database"}, "values": {"sites": {"Ni1": {"Vzz_1e21_V_per_m2": -3.64, "asymmetry": 0.19, "isotope": "61Ni", "quadrupole_coupling_size_MHz": 14.3, "highest_NQR_line_MHz": 7.17}, "Ni2": {"Vzz_1e21_V_per_m2": 3.08, "asymmetry": 0.3, "isotope": "61Ni", "quadrupole_coupling_size_MHz": 12.1, "highest_NQR_line_MHz": 6.12}, "Cu1": {"Vzz_1e21_V_per_m2": 1.6, "asymmetry": 0.48, "Vzz_axis": "along b", "isotope": "63Cu", "quadrupole_coupling_size_MHz": 8.53, "highest_NQR_line_MHz": 4.43}, "Cu2": {"Vzz_1e21_V_per_m2": 0.34, "asymmetry": 0.51, "Vzz_axis": "along b", "isotope": "63Cu", "quadrupole_coupling_size_MHz": 1.83, "highest_NQR_line_MHz": 0.952}, "Cu3": {"Vzz_1e21_V_per_m2": 1.58, "asymmetry": 0.6, "Vzz_axis": "along c", "isotope": "63Cu", "quadrupole_coupling_size_MHz": 8.39, "highest_NQR_line_MHz": 4.44}, "As": {"Vzz_1e21_V_per_m2": -3.8, "asymmetry": 0.0, "isotope": "75As", "quadrupole_coupling_size_MHz": 28.6, "highest_NQR_line_MHz": 14.3}}}, "ground_state": {"method": "r²SCAN", "program": "our DFT code", "energy_above_hull_meV_per_atom": 43, "magnetic_order": "none"}, "notes_on_the_results": {"notes": ["At Cu2, a coarser mesh of k-points changes the gradient by 13%.", "By Löwdin's projections, Cu1's d orbitals hold 9.76 electrons, and dxy + dx²−y² − (dxz + dyz)/2 − dz² is +0.02, with z along the axis of Vzz; Cu2's d orbitals hold 9.76 electrons, and dxy + dx²−y² − (dxz + dyz)/2 − dz² is +0.01, with z along the axis of Vzz; Cu3's d orbitals hold 9.75 electrons, and dxy + dx²−y² − (dxz + dyz)/2 − dz² is 0.00, with z along the axis of Vzz. These counts move charge from anions to cations, so they compare only between sites with like neighbours, and to about 0.03 electron. A positive imbalance makes Vzz more positive, but uneven p orbitals, which aren't counted, often outweigh it.", "The gradient at Ni1 and Ni2 is less sure than the known error says. In our repeats of gradients over 0.3 × 10²¹ V/m² that passed our other checks, our DFT code's and VASP's sizes differed by over a quarter at 17 of 48 sites of Ni and 12 of 44 of Ir, against 4% of all others.", "At Ni1, Ni2 and As, a coarser mesh of k-points may change the gradient by up to a quarter, or by 0.04 × 10²¹ V/m² where it is small."]}, "run_times": {"this_property": ["Our DFT code, r²SCAN single point with electric field gradients, 2 runs (12 atoms): 22 s (800 k-points) and 28 s (1,536 k-points) on 16 vCPUs.", "Our DFT code, r²SCAN single point (12 atoms, 800 k-points): 20 s on 16 vCPUs (AMD EPYC).", "Together these used 19 vCPU-minutes."]}}